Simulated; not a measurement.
{"conductor": "Al3Sc (L12)", "grain_boundary": "asymmetric 35.4° boundary (1 -4 1)/(-11 -4 5) (Σ27)", "guest": "F", "series": ["1.88 guests per nm² at the asymmetric 35.4° boundary (1 -4 1)/(-11 -4 5) (Σ27) of Al3Sc (L12)"], "method_of_the_energies": "Plane-wave PAW DFT in our DFT code, at 0 K, without vibrations or spin–orbit coupling. The periodic cell has 396 atoms, and two boundaries about 16 Å apart, which an inversion makes alike. r²SCAN relaxed its atoms (to 0.015 eV/Å, on a coarser mesh, and without the program's test for saddles) and its third vector. The energies are single points on a mesh of 10 k-points in the whole zone, in a single layer along the normal, with a Gaussian smearing of 0.15 eV extrapolated to none, and with the search for lower electronic states on. Those in PBEsol and RPBE are on r²SCAN's structures, scaled evenly to each method's own bulk volume. The plane waves fade out smoothly around 570 eV in r²SCAN, 510 eV in PBEsol and 510 eV in RPBE. The segregation energy is the mean cost of moving a guest to the boundary from the perfect crystal, so a negative one favours the boundary. In the perfect crystal the guest is taken as an added atom, and has the lowest of 2 forms that r²SCAN relaxed, in holes that a learned potential proposed. That cell is fixed, and has 144 sites and 56 k-points. Any of the host's formula units that are gained or lost count at the bulk's energy. The clean boundary has the same cutoffs and k-points.", "method_of_the_resistance": "Landauer transmission at zero bias between two semi-infinite perfect crystals, from plane-wave PAW DFT in our DFT code, in r²SCAN, PBEsol and LAK (the meta-GGA of Lebeda, Aschebrock and Kümmel), all on one structure. The junction's potential comes from a slab of 574 atoms, with about 15 Å or more of each crystal, k-points that span 38 Å or more, a Gaussian smearing of 0.1 eV and no search for lower electronic states. Each crystal's potential comes from a bulk run of its own. The plane waves fade out smoothly around 570 eV in r²SCAN, 510 eV in PBEsol and 570 eV in LAK. The conductance per area, G, is averaged over the electrons' energies at 300 K, with the atoms at rest, and is summed over 26 inequivalent k-points in r²SCAN, on a fixed mesh of 8×6. With G₁ and G₂ the perfect crystals' ballistic conductances, the specific resistance is 1/G − (1/G₁ + 1/G₂)/2, a formula that takes the arriving electrons' directions to be randomised. 1 fΩ m² is 10⁻¹⁵ Ω m². The junction is one boundary of the periodic cell, cut midway to the next on each side, and not relaxed again. The program's second, refined self-consistent run was left out.", "structure_found_by": "The clean boundary is the lowest that r²SCAN relaxed after a search on learned potentials. Each of its repeats was given 4 guests. 4 independent searches, and one more from their best, made 5,817 trials on the learned NEP89 and PET-MAD-XS, many with annealing, that varied the guests' places and the host's atoms. The learned PET-MAD ranked the best, and another learned potential annealed the lowest again. r²SCAN relaxed 20 candidates, and this is the lowest that ended soundly, as the relaxation's mesh ranked them. No larger repeat was tried, and the search kept the boundary to a layer about 10 Å thick. The host could rebuild, so the added resistance includes any change of the host's own form, and the segregation energy any gain that the clean boundary's search had missed.", "tests": "For three lone O and C atoms at such boundaries in Ru and Cu, finer meshes at the boundary changed the segregation energy by at most 0.025 eV (2.5%). A finer sum over k-points, with 15 Å of each crystal in place of 11, changed the added resistance by at most 3% of itself. Thicker grains weren't tested with a guest. Without one, grains about 1.7 times as thick changed the resistance by 7% in MoSi2, by 4% in Cu and by under 2% in seven other conductors. On 15 ordered grain boundaries in 11 conductors, 25 Å of each crystal in the slab changed the resistance by at most 0.5%. As a second code, SIESTA with TBtrans repeated 21 of our smaller general boundaries and faults in PBEsol, on the same structures and by the same formula. Of those, 9 had guests, and all were drawn at random. Our DFT code's whole resistance differed from SIESTA's by a median 0.9%, and by at most 19%.", "lab_check": "We found no usable measurement of what a known amount of an impurity adds to a boundary's resistance. On elemental metals' clean boundaries this method missed its lab check, as in earlier studies, since real polycrystals resisted up to several times as much. These energies haven't been compared with measurements.", "geometry": {"chosen": "At random, from the boundaries with unlike planes on the two sides that fit a small periodic cell, are turned by over 15° and lie over 10° from a symmetric one, leaving out those near Σ3 to Σ11. It stands for a general boundary, but isn't a draw from a real film's.", "lower grain": {"plane": "(1 -4 1)", "along_x": "[-1 -1 -3]"}, "upper grain": {"plane": "(-11 -4 5)", "along_x": "[-1 -1 -3]"}, "disorientation_deg": 35.4, "that_smallest_equivalent_rotation's_axis_from_the_boundary's_normal_deg": 18, "sigma": 27, "largest_strain_of_either_grain_in_the_plane_percent": 0.0, "r²SCAN_lattice_constants_A": [4.087, 4.087, 4.087]}, "doubts": ["Some of these results are doubtful; see the notes after them."], "guests_per_nm2": 1.88, "segregation_energy_eV": {"r²SCAN": -2.06, "PBEsol": -1.81, "RPBE": -1.87}, "resistance": {"r²SCAN": {"specific_resistance_fOhm_m2": 1.97, "conductance_per_fOhm_m2": 0.2688, "perfect_crystal's_ballistic_conductance_per_fOhm_m2": {"lower grain": 0.577, "upper grain": 0.564}, "percent_of_channels_reflected": {"lower grain": 53.4, "upper grain": 52.4}, "percent_that_must_reflect_for_want_of_a_channel_at_the_same_wavevector_of_this_cell": {"lower grain": 6.0, "upper grain": 4.0}, "change_in_the_resistance_on_every_other_k_point_percent": 1.2}, "PBEsol": {"specific_resistance_fOhm_m2": 1.93, "conductance_per_fOhm_m2": 0.2722, "perfect_crystal's_ballistic_conductance_per_fOhm_m2": {"lower grain": 0.579, "upper grain": 0.568}, "percent_of_channels_reflected": {"lower grain": 53.0, "upper grain": 52.1}, "percent_that_must_reflect_for_want_of_a_channel_at_the_same_wavevector_of_this_cell": {"lower grain": 6.0, "upper grain": 4.0}, "change_in_the_resistance_on_every_other_k_point_percent": 1.1}, "LAK": {"specific_resistance_fOhm_m2": 2.0, "conductance_per_fOhm_m2": 0.2665, "perfect_crystal's_ballistic_conductance_per_fOhm_m2": {"lower grain": 0.576, "upper grain": 0.563}, "percent_of_channels_reflected": {"lower grain": 53.8, "upper grain": 52.7}, "percent_that_must_reflect_for_want_of_a_channel_at_the_same_wavevector_of_this_cell": {"lower grain": 6.0, "upper grain": 4.0}, "change_in_the_resistance_on_every_other_k_point_percent": 0.8}}, "its_range_across_methods_as_percent_of_their_mean": 3.4, "resistivity_that_one_such_boundary_across_a_line_every_10_nm_would_add_uOhm_cm": {"r²SCAN": 19.7, "PBEsol": 19.3, "LAK": 20.0}, "the_clean_boundary": {"r²SCAN_energy_J_m2": 1.17, "specific_resistance_fOhm_m2": {"r²SCAN": 1.77, "PBEsol": 1.74, "LAK": 1.78}}, "added_resistance": {"fOhm_m2": {"r²SCAN": 0.202, "PBEsol": 0.187, "LAK": 0.214}, "as_percent_of_the_clean": {"r²SCAN": 11.4, "PBEsol": 10.7, "LAK": 12.0}, "agreement": "Every method has the resistance rise.", "fOhm_m2_on_every_other_k_point": {"r²SCAN": 0.226, "PBEsol": 0.208, "LAK": 0.237}}, "the_boundary": {"about": "In r²SCAN, against the perfect crystal with as many atoms. An atom is disturbed if its dozen or so nearest neighbours lie, as a root mean square, over 0.29 Å from their places on either side, where one of the wrong element counts as missing. Those counts, the distances and the holes are of the host's atoms alone. A guest's neighbours reach to 1.25 times its shortest bond to another element, allowing for the atoms' sizes.", "guests": [{"height_over_the_boundary's_plane_A": -0.5, "neighbours_A": [["Sc", 2.13], ["Sc", 2.2], ["Sc", 2.24]], "Voronoi_volume_A3": 15.9}, {"height_over_the_boundary's_plane_A": -0.4, "neighbours_A": [["Sc", 2.05], ["Sc", 2.13], ["Sc", 2.19]], "Voronoi_volume_A3": 14.3}, {"height_over_the_boundary's_plane_A": 0.4, "neighbours_A": [["Sc", 2.17], ["Sc", 2.19], ["Sc", 2.19]], "Voronoi_volume_A3": 13.1}, {"height_over_the_boundary's_plane_A": 0.7, "neighbours_A": [["Sc", 2.11], ["Sc", 2.11], ["Sc", 2.2]], "Voronoi_volume_A3": 16.6}], "the_guest_in_the_bulk": {"sort": "an added atom", "neighbours_A": [["Al", 1.94], ["Al", 1.94], ["Al", 1.94], ["Sc", 2.19]], "Voronoi_volume_A3": 11.8}, "with_the_guests": {"repeat's_area_A2": 212.6, "excess_volume_A3_per_A2": 0.63, "disturbed_atoms_per_nm2": 33.4, "thickness_of_their_layer_A": 7.7, "change_in_pairs_within_3.49_A_per_nm2": {"Al–Al": -7.5, "Al–Sc": -13.6, "Sc–Sc": 0.9}, "shortest_distances_A": {"Al–Al": {"here": 2.48, "in_the_bulk": 2.89}, "Al–Sc": {"here": 2.67, "in_the_bulk": 2.89}, "Sc–Sc": {"here": 3.35, "in_the_bulk": 4.09}}, "roomiest_hole's_distance_to_its_atoms_A": {"here": 2.67, "in_the_bulk": 2.04}}, "clean": {"repeat's_area_A2": 212.6, "excess_volume_A3_per_A2": 0.44, "disturbed_atoms_per_nm2": 32.5, "thickness_of_their_layer_A": 7.0, "change_in_pairs_within_3.49_A_per_nm2": {"Al–Al": -8.9, "Al–Sc": -9.4, "Sc–Sc": 3.3}, "shortest_distances_A": {"Al–Al": {"here": 2.54, "in_the_bulk": 2.89}, "Al–Sc": {"here": 2.73, "in_the_bulk": 2.89}, "Sc–Sc": {"here": 3.22, "in_the_bulk": 4.09}}, "roomiest_hole's_distance_to_its_atoms_A": {"here": 2.42, "in_the_bulk": 2.04}}}, "structure": {"repeat_in_the_plane_A": [[13.5538, 0.0, 0.0], [-6.1608, 15.6828, 0.0]], "lower_crystal": {"fills_the_heights_below_A": -0.241, "vectors_A": [[2.4643, 5.2276, 0.0], [-11.0895, 5.2276, 0.0], [-3.6965, -1.4521, 0.9632]], "atoms_A": [["Sc", 1.848, 11.907, -0.963], ["Al", -0.616, 11.472, -2.408], ["Al", -0.616, 13.069, 0.0], ["Al", 0.616, 14.085, -2.408]]}, "atoms_between_A": [["Sc", -1.854, 10.444, -0.012], ["Al", -0.616, 13.051, -0.001], ["Al", -3.08, 7.841, 0.0], ["Sc", 6.777, 0.0, 0.0], ["Al", 8.009, 2.632, 0.001], ["Sc", 9.247, 5.239, 0.012], ["Al", 4.307, 12.335, 0.441], ["Al", 5.541, 14.958, 0.458], ["Al", 3.07, 9.716, 0.471], ["Al", -0.608, 1.892, 0.49], ["Al", 1.847, 7.113, 0.507], ["Al", 0.62, 4.508, 0.513], ["Al", -4.326, 11.61, 0.956], ["Al", 4.307, 1.158, 0.963], ["Sc", 8.006, 8.997, 0.965], ["Al", 6.777, 6.403, 0.969], ["Sc", -3.091, 14.216, 0.975], ["Sc", 5.553, 3.793, 0.989], ["Al", 1.844, 13.487, 1.413], ["Al", 9.245, 0.437, 1.42], ["Al", 10.488, 3.063, 1.448], ["Al", 0.613, 10.87, 1.45], ["Al", -1.826, 5.682, 1.468], ["Al", -0.607, 8.265, 1.481], ["Sc", 6.758, 12.781, 1.887], ["Al", 5.555, 10.167, 1.928], ["Sc", 4.314, 7.565, 1.937], ["Al", -5.554, 15.388, 1.953], ["Sc", 1.835, 2.319, 1.972], ["Al", 3.087, 4.939, 1.983], ["Al", -0.615, 14.629, 2.384], ["Al", 6.79, 1.603, 2.395], ["Al", -1.844, 12.024, 2.397], ["Al", -3.07, 9.444, 2.404], ["Al", 9.26, 6.836, 2.408], ["Al", 8.019, 4.236, 2.418], ["Al", 4.299, 13.952, 2.821], ["Sc", 3.083, 11.313, 2.854], ["Sc", 11.703, 0.889, 2.867], ["Al", -0.611, 3.501, 2.934], ["Al", 1.849, 8.705, 2.949], ["Sc", 0.626, 6.105, 2.957], ["Al", 4.322, 2.722, 3.351], ["Al", 7.984, 10.645, 3.371], ["Al", 3.049, 0.114, 3.381], ["Al", -4.353, 13.201, 3.391], ["Al", 6.776, 7.981, 3.412], ["Al", 5.579, 5.424, 3.42], ["Sc", 1.847, 15.09, 3.807], ["Al", 0.617, 12.433, 3.829], ["Sc", 10.485, 4.678, 3.843], ["Al", 9.271, 2.038, 3.866], ["Sc", -0.642, 9.815, 3.92], ["Al", -1.824, 7.235, 3.94], ["Al", 6.733, 14.397, 4.3], ["Al", 5.516, 11.813, 4.31], ["Al", 4.361, 9.163, 4.343], ["Al", 3.121, 6.545, 4.391], ["Al", 1.8, 3.917, 4.4], ["Al", 0.553, 1.291, 4.448], ["Al", 5.553, 0.526, 4.723], ["Sc", 9.276, 8.448, 4.734], ["Al", -3.118, 11.066, 4.741], ["Sc", -1.829, 13.587, 4.782], ["Sc", 6.819, 3.238, 4.801], ["Al", 8.061, 5.868, 4.898], ["Al", 3.011, 12.932, 5.206], ["Al", 4.318, 15.525, 5.276], ["Al", 1.804, 10.298, 5.342], ["Al", 11.747, 2.494, 5.347], ["Al", -0.595, 5.085, 5.481], ["Al", 4.302, 4.309, 5.555], ["Al", 0.514, 7.652, 5.646], ["Al", 6.764, 9.659, 5.688], ["Sc", 3.016, 1.715, 5.751], ["Al", -4.304, 14.838, 5.759], ["Sc", 7.802, 12.378, 5.965], ["Sc", 5.602, 6.942, 6.077], ["Al", 9.3, 3.645, 6.211], ["Al", 8.085, 1.043, 6.212], ["Al", 0.646, 13.986, 6.212], ["Al", -0.711, 11.253, 6.395], ["Al", 10.544, 6.165, 6.421], ["Al", 3.02, 8.251, 6.531], ["Al", -1.892, 8.671, 6.628], ["Sc", 4.313, 10.885, 6.743], ["Sc", 2.151, 5.423, 6.871], ["Al", 5.608, 1.978, 6.922], ["Sc", 6.701, 15.534, 6.984], ["Al", 9.309, 10.238, 6.996], ["Al", 0.379, 3.025, 7.012], ["Al", -1.812, 15.237, 7.104], ["Al", 8.409, 7.755, 7.253], ["Al", -3.254, 12.801, 7.319], ["Al", 10.466, 1.708, 7.508], ["F", 6.939, 13.394, 7.621], ["Al", 7.643, 5.334, 7.659], ["Al", 1.639, 11.811, 7.66], ["F", 4.478, 12.772, 7.727], ["Sc", 3.236, 14.577, 7.814], ["Al", 5.195, 4.364, 8.016], ["Al", 6.812, 10.293, 8.287], ["Al", 0.555, 15.55, 8.304], ["Al", 2.81, 2.85, 8.315], ["Sc", -0.822, 6.068, 8.42], ["F", 5.282, 14.881, 8.521], ["Sc", -0.782, 12.98, 8.585], ["Al", 1.614, 7.555, 8.638], ["Al", 10.351, 4.395, 8.66], ["Al", 4.33, 8.874, 8.693], ["Al", -2.28, 10.608, 8.762], ["Sc", 7.805, 2.742, 8.768], ["F", -5.898, 15.64, 8.862], ["Sc", 2.355, 0.001, 9.103], ["Al", 6.593, 7.625, 9.146], ["Al", 4.008, 6.351, 9.339], ["Al", 9.016, 9.265, 9.367], ["Sc", 5.698, 12.925, 9.37], ["Al", 5.082, 1.651, 9.392], ["Al", -0.796, 3.33, 9.607], ["Al", 1.574, 4.95, 9.643], ["Al", 3.043, 11.075, 9.792], ["Sc", 0.341, 9.851, 9.807], ["Al", -2.056, 8.181, 10.017], ["Al", 10.368, 1.85, 10.069], ["Sc", 9.042, 6.596, 10.185], ["Al", -3.318, 13.02, 10.259], ["Al", 8.02, 0.395, 10.342], ["Al", 6.596, 5.111, 10.368], ["Al", -0.861, 14.876, 10.47], ["Al", 7.924, 11.54, 10.535], ["Sc", 4.056, 3.829, 10.696], ["Sc", 12.883, 0.629, 10.732], ["Al", 5.463, 10.153, 10.735], ["Al", 1.648, 2.273, 10.799], ["Al", 2.813, 8.584, 10.891], ["Al", 0.354, 7.118, 11.02], ["Sc", 1.652, 13.389, 11.062], ["Al", -2.037, 5.511, 11.088], ["Al", 4.18, 14.873, 11.16], ["Al", 9.061, 3.998, 11.292], ["Al", -0.792, 11.929, 11.362], ["Al", 6.575, 2.556, 11.555], ["Sc", -3.229, 10.396, 11.577], ["Al", 7.833, 8.864, 11.727], ["Sc", 5.352, 7.396, 11.777], ["Al", 4.029, 1.109, 11.795], ["Al", -4.471, 15.212, 11.873], ["Al", 6.643, 13.736, 11.993], ["Al", 2.848, 5.966, 12.014], ["Al", 4.163, 12.249, 12.076], ["Sc", 0.411, 4.443, 12.195], ["Al", 1.674, 10.767, 12.276], ["Al", 11.573, 2.887, 12.307], ["Al", -0.784, 9.264, 12.451], ["Sc", 9.09, 1.44, 12.613], ["Al", 10.301, 7.712, 12.619], ["Al", 0.456, 15.593, 12.721], ["Al", 7.827, 6.215, 12.789], ["Sc", -2.046, 14.081, 12.865], ["Al", -4.473, 12.567, 12.998], ["Al", 5.363, 4.762, 13.008], ["Sc", 6.618, 11.08, 13.152], ["Al", 2.868, 3.271, 13.2], ["Al", 4.128, 9.6, 13.259], ["Al", 0.435, 1.743, 13.301], ["Sc", 1.655, 8.102, 13.46], ["Al", 11.562, 0.24, 13.468], ["Al", 2.917, 14.409, 13.6], ["Al", -0.809, 6.596, 13.608], ["Sc", 10.308, 5.066, 13.735], ["Al", 0.453, 12.931, 13.743], ["Al", -2.019, 11.428, 13.957], ["Al", 7.834, 3.601, 13.962], ["Al", 9.073, 9.901, 14.106], ["Sc", 5.367, 2.106, 14.157], ["Al", 6.591, 8.409, 14.247], ["Al", 2.893, 0.591, 14.296], ["Al", 4.128, 6.941, 14.417], ["Sc", -5.714, 14.752, 14.435], ["Al", 5.364, 13.275, 14.555], ["Al", 1.651, 5.445, 14.61], ["Sc", 2.909, 11.762, 14.729], ["Al", -0.795, 3.934, 14.763], ["Al", 0.44, 10.271, 14.894], ["Al", 10.315, 2.435, 14.941], ["Sc", -2.022, 8.762, 15.054], ["Al", 7.837, 0.934, 15.114], ["Al", 9.075, 7.248, 15.215], ["Al", -0.791, 15.113, 15.254], ["Sc", 6.606, 5.764, 15.392], ["Al", -3.252, 13.606, 15.417], ["Al", 7.846, 12.101, 15.554], ["Al", 4.138, 4.277, 15.589], ["Al", 5.364, 10.597, 15.687], ["Sc", 1.673, 2.775, 15.742], ["Al", 2.902, 9.102, 15.855], ["Al", 12.76, 1.267, 15.878], ["Sc", 4.13, 15.44, 16.046], ["Al", 0.43, 7.605, 16.047], ["Al", 1.674, 13.946, 16.203], ["Al", -2.023, 6.105, 16.203]], "upper_crystal": {"fills_the_heights_above_A": 16.283, "vectors_A": [[-13.5538, 0.0, 0.0], [6.1608, -15.6828, 0.0], [-4.9287, -3.001, 0.3211]], "atoms_A": [["Sc", 10.299, -0.236, 16.042], ["Al", 7.835, -1.736, 16.203], ["Al", 7.835, 0.926, 15.079], ["Al", 9.067, -1.252, 13.634]]}}, "notes_on_the_results": {"doubts": ["The host has changed its form, which the added resistance includes. With the guests taken out again, r²SCAN relaxes it to 3.58 eV a repeat above the clean form, where it has 1.76 fΩ m² against the clean form's 1.77."]}, "run_times": ["search for the boundary's low forms, on the learned potentials NEP89, PET-MAD-XS and PET-MAD, 5 runs: 9,252 to 9,343 s each on 32 vCPUs (AMD EPYC, Intel Xeon).", "anneals by molecular dynamics, and relaxations with a learned potential, and not DFT (396 atoms): 611 s on one shared H100.", "r²SCAN relaxation of a form of the boundary, in our DFT code, 20 runs (396 atoms): 19 to 30 s each on one H100.", "r²SCAN single points of the grains' perfect crystals, in our DFT code, 2 runs (4 atoms): 7 to 22 s each on one H100.", "r²SCAN relaxation of the clean boundary, in our DFT code (388 atoms): 13 s on one H100.", "relaxations of the guest in the perfect crystal's holes, on the learned potential PET-MAD (145 atoms): 120 s on 32 vCPUs (AMD EPYC).", "r²SCAN relaxation of the guest in the perfect crystal, in our DFT code, 2 runs (145 atoms): 11 to 12 s each on one H100.", "r²SCAN single point of the perfect supercell, in our DFT code, 2 runs (144 atoms): 8 to 39 s each on one H100.", "r²SCAN single point of the guest in the perfect crystal, in our DFT code (145 atoms): 55 s on one H100.", "PBEsol relaxation of the bulk, in our DFT code (4 atoms): 6 s on 16 vCPUs (AMD EPYC).", "PBEsol single point of the guest in the perfect crystal, in our DFT code (145 atoms): 32 s on one H100.", "PBEsol single point of the perfect supercell, in our DFT code (144 atoms): 38 s on one H200.", "RPBE relaxation of the bulk, in our DFT code (4 atoms): 6 s on 16 vCPUs (AMD EPYC).", "RPBE single point of the guest in the perfect crystal, in our DFT code (145 atoms): 34 s on one H100.", "RPBE single point of the perfect supercell, in our DFT code (144 atoms): 21 s on one H200.", "r²SCAN single point of the bicrystal with its guests, in our DFT code (396 atoms): 85 s on one H100.", "PBEsol single point of the bicrystal with its guests, in our DFT code (396 atoms): 50 s on one H100.", "PBEsol single points of the grains' perfect crystals, in our DFT code (4 atoms): 11 s on one H100.", "RPBE single point of the bicrystal with its guests, in our DFT code (396 atoms): 30 s on one H100.", "RPBE single points of the grains' perfect crystals, in our DFT code (4 atoms): 14 s on one H100.", "r²SCAN single point of the bicrystal, in our DFT code (388 atoms): 80 s on one H100.", "PBEsol single point of the bicrystal, in our DFT code (388 atoms): 35 s on one H100.", "RPBE single point of the bicrystal, in our DFT code (388 atoms): 36 s on one H100.", "r²SCAN transmission in our DFT code, 3 runs (570 to 574 atoms): 1,023 to 1,135 s each on one H100.", "PBEsol transmission in our DFT code, 2 runs (570 to 574 atoms): 851 to 898 s each on one H100.", "LAK transmission in our DFT code, 2 runs (570 to 574 atoms): 1,071 to 1,146 s each on one H100.", "r²SCAN relaxation of the boundary with its guests taken out again, in our DFT code (388 atoms): 20 s on one H100."]}